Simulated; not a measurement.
{"title": "Co-reactant's ligand exchange, on α-cristobalite SiO₂(101) with 4.9 single silanols per nm²: first AlH₃(NMe₃) binds at O–H and loses H as H₂; and in this step NH₃ replaces the grafted group's H with NH₂, releasing H₂", "sort": "co-reactant's ligand exchange", "process": "Steps of this sort occur in a co-reactant's half-cycle of atomic layer deposition. These molecules and this surface are one of many combinations that were calculated for comparison, and need not be a working process.", "equation": "O–AlH₂(NMe₃)* + NH₃ → O–AlH(NH₂)(NMe₃)* + H₂", "notation": "A star marks what is bound to the surface. The atoms before a grafted atom count the surface's hydrogens that its ligands have taken, and it may be bonded to more. NMe₃ is trimethylamine.", "surface": "α-cristobalite SiO₂(101) with 4.9 single silanols per nm², carrying the product of O–H* + AlH₃(NMe₃) → O–AlH₂(NMe₃)* + H₂. Its Al atom is bonded to one O of the face's own", "molecules": ["AlH₃(NMe₃), trihydrido(trimethylamine)aluminium", "NH₃, ammonia", "H₂, hydrogen"], "series": [{"series": "on several surfaces: first AlH₃(NMe₃) binds at X–H and loses H as H₂; and in this step NH₃ replaces the grafted group's H with NH₂, releasing H₂", "what_changes": "the surface", "here": "α-cristobalite SiO₂(101) with 4.9 single silanols per nm²"}, {"series": "on α-cristobalite SiO₂(101) with 4.9 single silanols per nm²: first a precursor of Al binds at O–H and loses H as H₂; and in this step NH₃ replaces the grafted group's H with NH₂, releasing H₂", "what_changes": "the rest of the precursor", "here": "AlH₃(NMe₃)"}, {"series": "on α-cristobalite SiO₂(101) with 4.9 single silanols per nm²: first AlH₃(NMe₃) binds at O–H and loses H as H₂; and in this step HY replaces the grafted group's H with Y, releasing H₂", "what_changes": "the molecule HY", "here": "NH₃"}], "method": {"slab": "The slab was cut from the bulk crystal, with two sheets of tetrahedra. Its lowest layers are held at the bulk's places, and their cut bonds are capped with H. Its top was annealed with the learned potential PET-MAD-S 1.6, and r²SCAN+rVV10 then chose among several forms. The cell has r²SCAN+rVV10's own lattice constants. For this record DFT relaxed all but the 40 held atoms of the slab's 127 (AlSi₃₂C₃H₂₆NO₆₄), in a periodic cell of 12.86 by 12.86 Å at 99° (1.63 nm²) that is 25 Å high. Any DFT that went into making the slab beforehand, as for its lattice constants, was done in our DFT code, another plane-wave PAW code.", "dft": "Plane-wave PAW DFT in VASP 6.6.1, with a cutoff of 500 eV, the Γ point alone, Gaussian smearing of 0.01 eV and a dipole correction. Each gas is one molecule in a box, at the same cutoff. The PAW datasets are VASP's Al, C_GW_new, H_GW, N_GW_new, O_GW_new and Si, whose projectors are applied in real space on slabs. Structures were converged on r²SCAN+rVV10's own forces, to 0.03 eV/Å unless a doubt says otherwise, by our optimiser, in which a learned potential only chooses the next point. Each energy is then a single point from a fresh start, with its total moment held at a whole number. Where a closed shell on a slab had orbitals that polarise easily, or a narrow gap, a start with opposed moments was tried too, and a triplet if that won, if the gap was narrow or, in r²SCAN+rVV10, if one atom had filled and empty levels close together. A molecule with a small gap was tried at other total moments. Other methods began from r²SCAN+rVV10's moments, and on a slab kept an open shell's total. The lowest state is given, and that search can miss a lower one. The values in HSE06-D3(BJ), rev-vdW-DF2 and RPBE are such single points on r²SCAN+rVV10's structures, and not those methods' own minima or saddles. RPBE has no dispersion term, so can put a state that dispersion binds, as it does a large adsorbed molecule, far too high. Short launches in RPBE start each run, seed its spins, and print the charges of r²SCAN+rVV10's orbitals, which they then hold still. Their energies and forces, of which VASP can warn, aren't used.", "search": "Paths were searched with the potential PET-MAD (PET-MAD-S 1.6, learned from r²SCAN without spin), with D3(BJ) added. From 6 choices of reacting atoms it relaxed 210 poses with the bonds half made, tried to climb from 32 of them to saddles, and drove the bonds from 20 other starts, and found 27 paths, repeats included. The choices were of these sorts: at the grafted Al, with the molecule's hydrogen going straight to the H; at the grafted Al, with the molecule's proton passed on by an OH bonded to one Si. A second learned potential made 167 further searches for saddles and relaxed 200 poses of the adsorbed gas. 6 of the lowest paths were then tried in DFT. The record gives one that runs downhill from the gas if there is one, and otherwise the lowest, preferring those without side reactions. Each saddle has a negative curvature in DFT, and was followed down on both sides. A lower path, or another reaction altogether, may exist. Any barrier between the gas and the path's start wasn't searched for in DFT.", "zero_point_terms": "They are harmonic, from the vibrations of 12 atoms at and around the reacting bonds, with all the others held. Each is for r²SCAN+rVV10's own states, and needn't suit a method whose value is between others. DFT's are from central differences of 0.03 Å, which soften the turning of an X–H, so that a free H₂'s or HF's reads up to about 200i cm⁻¹. "}, "known_errors": ["This sort of step missed our check against measurements. Against 4 measured apparent activation energies, of silanes with silica's OH and of water with Al–CH₃, with zero-point terms added, r²SCAN+rVV10 was off by 0.27 eV on average (31% of their mean size), and too low in 2. On the same structures the error was 0.26 eV (30%) in HSE06-D3(BJ), 0.28 eV (33%) in rev-vdW-DF2, 0.48 eV (56%) in RPBE. Of 5 differences over 0.3 eV between those cases, r²SCAN+rVV10 had the right sign in 3, and was off by 0.45 eV (55%) on average. One reference was measured in supercritical CO₂, and one is our slope through two measured rates. No barrier of a metal precursor, or on a nitride, was checked. As a rough test of energies, one molecule's ligand exchanges in r²SCAN+rVV10 released this share of a whole cycle's measured heat, which includes the film's condensation: 72% for Al₂O₃. These checks, and any counts of repeated searches, are from calculations in our DFT code, another code. On our DFT code's structures for 81 cases, VASP's barriers and energies differed from that code's by a mean 0.016 eV in r²SCAN+rVV10 (1.4% of their mean size), by 0.009 eV or less in HSE06-D3(BJ) and RPBE (under 1%), and by 0.031 eV in rev-vdW-DF2 (3%). In the 38 quickest of 64 cases that were repeated whole, r²SCAN+rVV10's values differed by a median 0.013 eV (1%). But three of those searches ended with another path or site, and had values up to fourfold, or 1.5 eV, apart.", "In 97 random steps of this kind, searched with one potential, a second search with twice the tries found a path more than 0.1 eV lower, or one with no barrier, in 16, where barriers averaged 0.9 eV. Three slower ones hadn't ended, and neither search can find a mechanism that wasn't among its routes.", "In our DFT code, a finer k-mesh moved barriers and reaction energies by under 0.01 eV on average (under 1%), and by 0.17 eV at most.", "Energies are electronic ones, extrapolated to no smearing, with no zero-point, thermal or entropy terms and no spin–orbit coupling. They hold for this slab and coverage, and the slab's size wasn't varied for this case."], "doubts": ["Some of these results are doubtful; see the notes after them."], "reacting_bonds": {"site_and_mechanism": "at the grafted Al, with the molecule's proton passed on by an OH bonded to one Si", "bonds_to_form": ["Al112–N128", "H129–O105", "H102–H113"], "bonds_to_break": ["N128–H129", "O105–H102", "Al112–H113"]}, "outcome": "One saddle was found on the path.", "values": [{"quantity": "barrier", "definition": "The energy of the saddle less that of the adsorbed complex. The path itself starts 0.28 eV above the latter, and no barrier between those two was calculated.", "eV": {"r²SCAN+rVV10": 0.47, "HSE06-D3(BJ)": 0.5, "rev-vdW-DF2": 0.48, "RPBE": 0.6}, "agreement": "The slab's 3 methods with dispersion span 0.03 eV, or 6% of r²SCAN+rVV10's value.", "zero_point_term_to_add_eV": {"r²SCAN+rVV10": -0.05}}, {"quantity": "saddle's energy from the gas", "definition": "The energy of the saddle less that of the reactants apart. It's negative where the saddle lies below the gas's level.", "eV": {"r²SCAN+rVV10": -0.26, "HSE06-D3(BJ)": -0.11, "rev-vdW-DF2": -0.2, "RPBE": 0.38}, "agreement": "The slab's 3 methods with dispersion agree on the sign, and span 0.15 eV, or 58% of r²SCAN+rVV10's value. RPBE, without dispersion, has the opposite sign to r²SCAN+rVV10.", "zero_point_term_to_add_eV": {"r²SCAN+rVV10": 0.05}}, {"quantity": "reverse barrier", "definition": "The energy of the saddle less that of the path's end.", "eV": {"r²SCAN+rVV10": 0.8, "HSE06-D3(BJ)": 0.84, "rev-vdW-DF2": 0.81, "RPBE": 0.96}, "agreement": "The slab's 3 methods with dispersion span 0.04 eV, or 5% of r²SCAN+rVV10's value.", "zero_point_term_to_add_eV": {"r²SCAN+rVV10": 0.13}}, {"quantity": "adsorption energy", "definition": "The energy of the adsorbed complex less that of the reactants apart. It's negative where the gas binds, before it reacts. Only places near the reacting sites were searched.", "eV": {"r²SCAN+rVV10": -0.74, "HSE06-D3(BJ)": -0.61, "rev-vdW-DF2": -0.68, "RPBE": -0.21}, "agreement": "The slab's 3 methods with dispersion agree on the sign, and span 0.13 eV, or 18% of r²SCAN+rVV10's value. RPBE, without dispersion, has the same sign as r²SCAN+rVV10.", "zero_point_term_to_add_eV": {"r²SCAN+rVV10": 0.1}}, {"quantity": "reaction energy", "definition": "The energy of the products apart less that of the reactants apart. It's negative where the step releases energy. The surface after was relaxed from this path's end, and may not be in its lowest form.", "eV": {"r²SCAN+rVV10": -0.99, "HSE06-D3(BJ)": -0.85, "rev-vdW-DF2": -0.94, "RPBE": -0.61}, "agreement": "The slab's 3 methods with dispersion agree on the sign, and span 0.14 eV, or 14% of r²SCAN+rVV10's value. RPBE, without dispersion, has the same sign as r²SCAN+rVV10.", "zero_point_term_to_add_eV": {"r²SCAN+rVV10": -0.13}}, {"quantity": "reaction energy before anything leaves", "definition": "The energy of the path's end less that of the reactants apart.", "eV": {"r²SCAN+rVV10": -1.06, "HSE06-D3(BJ)": -0.94, "rev-vdW-DF2": -1.01, "RPBE": -0.58}, "agreement": "The slab's 3 methods with dispersion agree on the sign, and span 0.12 eV, or 11% of r²SCAN+rVV10's value. RPBE, without dispersion, has the same sign as r²SCAN+rVV10.", "zero_point_term_to_add_eV": {"r²SCAN+rVV10": -0.08}}, {"quantity": "desorption energy of what leaves", "definition": "The energy of the products apart less that of the path's end. It includes the surface's relaxation afterwards, and no barrier to it was searched for.", "eV": {"r²SCAN+rVV10": 0.08, "HSE06-D3(BJ)": 0.09, "rev-vdW-DF2": 0.08, "RPBE": -0.04}, "agreement": "The slab's 3 methods with dispersion agree on the sign, and span 0.01 eV. RPBE, without dispersion, has the opposite sign to r²SCAN+rVV10.", "zero_point_term_to_add_eV": {"r²SCAN+rVV10": -0.05}}], "rate_constants": {"about": "log₁₀ of rates in s⁻¹ over one saddle at one site, by harmonic transition-state theory. Each takes its method's energies, and r²SCAN+rVV10's quantum vibrations of the atoms that the zero-point terms cover, with those under 50 cm⁻¹ raised to that. The spread is that of the methods with dispersion. It isn't the whole error, since tunnelling, other paths, anharmonic motion and the other atoms' entropy are left out. None is given where a barrier is too low for the theory, or from a molecule that the method binds by under 3kT. They haven't been checked against measurements, and aren't rates of growth or etching.", "tables": [{"of": "From the gas over the saddle. It's for a free site and an ideal gas at 1 Torr, and holds while adsorbed molecules mostly desorb again. None is given where they would mostly fill the site.", "rates": [{"celsius": 100, "log10_per_second": {"r²SCAN+rVV10": 4.7, "HSE06-D3(BJ)": 2.6, "rev-vdW-DF2": 3.9, "RPBE": -4.0}, "spread_in_decades": 2.1}, {"celsius": 200, "log10_per_second": {"r²SCAN+rVV10": 4.0, "HSE06-D3(BJ)": 2.3, "rev-vdW-DF2": 3.3, "RPBE": -2.9}, "spread_in_decades": 1.7}, {"celsius": 300, "log10_per_second": {"r²SCAN+rVV10": 3.5, "HSE06-D3(BJ)": 2.1, "rev-vdW-DF2": 2.9, "RPBE": -2.2}, "spread_in_decades": 1.4}, {"celsius": 400, "log10_per_second": {"r²SCAN+rVV10": 3.2, "HSE06-D3(BJ)": 2.0, "rev-vdW-DF2": 2.7, "RPBE": -1.7}, "spread_in_decades": 1.2}]}, {"of": "From the adsorbed complex over the saddle. The molecule can desorb instead, so this doesn't rank gases by how readily they react.", "rates": [{"celsius": 100, "log10_per_second": {"r²SCAN+rVV10": 6.4, "HSE06-D3(BJ)": 6.1, "rev-vdW-DF2": 6.3, "RPBE": 4.8}, "spread_in_decades": 0.3}, {"celsius": 200, "log10_per_second": {"r²SCAN+rVV10": 7.6, "HSE06-D3(BJ)": 7.3, "rev-vdW-DF2": 7.5, "RPBE": null}, "spread_in_decades": 0.3}, {"celsius": 300, "log10_per_second": {"r²SCAN+rVV10": 8.4, "HSE06-D3(BJ)": 8.2, "rev-vdW-DF2": 8.3, "RPBE": null}, "spread_in_decades": 0.2}, {"celsius": 400, "log10_per_second": {"r²SCAN+rVV10": 9.0, "HSE06-D3(BJ)": 8.7, "rev-vdW-DF2": 8.9, "RPBE": null}, "spread_in_decades": 0.3}]}]}, "notes": ["A separate search over sites and conformers found no product of this equation alone that lies more than 0.05 eV below this path's.", "HSE06-D3(BJ)'s exact exchange is on VASP's coarser grid (PRECFOCK = Fast). "], "states": {"about": "All of these are r²SCAN+rVV10's, unless a key names another method. An atom's number is its place in the cell, and a bonded neighbour is any atom within about 1.3 times the sum of the covalent radii, which at a saddle can be a mere contact. Energies count from the surface before the step, with any arriving gas far away. An imaginary wavenumber is from DFT's curvature along a direction that the optimiser's model gave, so its size is roughly a lower limit. Stiff vibrations are the harmonic ones above 1300 cm⁻¹, of the atoms around the reacting bonds alone. A slab's gap and edges are those of the whole thin slab at its k-points, surface states and underside included, so they aren't the material's own. Where a molecule has no bound empty level, its LUMO is a state of its box. The dipole is the whole cell's, and is positive where its positive end is on top. Bader's charges are from VASP's smooth valence density, in basins that critic2 found, and in tests lay up to 0.23 e from those of our DFT code (about 6% of Si's, and 10% of H's). ", "in_order": [{"state": "the surface before the step", "is": "a minimum", "lengths_Å": {"H102–H113": 3.08, "O105–H102": 0.96, "Al112–H113": 1.61}, "stiff_vibrations_per_cm": [1809, 1882, 3823], "bonded_neighbours_Å": {"H102": "O105 0.96", "O105": "H102 0.96, Si81 1.63", "Al112": "H114 1.59, H113 1.61, O98 1.74, N116 2.03", "H113": "Al112 1.61"}, "bader_charges_e": {"H102": 0.67, "O105": -1.47, "Al112": 2.32, "H113": -0.73}, "gap_eV": {"r²SCAN+rVV10": 5.77, "HSE06-D3(BJ)": 6.48}, "band_edges_from_the_vacuum_eV": {"r²SCAN+rVV10": {"highest_filled": -6.73, "lowest_empty": -0.96}, "HSE06-D3(BJ)": {"highest_filled": -7.3, "lowest_empty": -0.82}}, "dipole_e_Å": 0.5}, {"state": "the arriving gas", "is": "a molecule of NH₃", "lengths_Å": {"N128–H129": 1.01}, "stiff_vibrations_per_cm": [1663, 1665, 3449, 3570, 3574], "bonded_neighbours_Å": {"N128": "H130 1.01, H129 1.01, H131 1.01", "H129": "N128 1.01"}, "bader_charges_e": {"N128": -1.23, "H129": 0.41}, "homo_lumo_gap_eV": {"r²SCAN+rVV10": 6.21, "HSE06-D3(BJ)": 6.75}}, {"state": "the adsorbed complex", "is": "a minimum off the path, the lowest that was found with the gas whole, which may lie at another site", "energy_eV": -0.74, "lengths_Å": {"N128–H129": 1.02, "N128–H102": 1.48, "N128–O105": 2.55}, "bonded_neighbours_Å": {"H102": "O105 1.08", "O105": "H102 1.08, Si81 1.63, Al112 2.09", "N128": "H130 1.01, H129 1.02, H131 1.02", "H129": "N128 1.02"}, "bader_charges_e": {"H102": 0.64, "O105": -1.55, "N128": -1.29, "H129": 0.49, "sum over the atoms from the gas": 0.11}, "gap_eV": {"r²SCAN+rVV10": 5.23, "HSE06-D3(BJ)": 5.87}, "dipole_e_Å": 0.64, "other_bonds_since_the_reactants": "O105–Al112 formed"}, {"state": "the path's start", "is": "a minimum", "energy_eV": -0.46, "lengths_Å": {"Al112–N128": 2.01, "H129–O105": 1.92, "H102–H113": 1.41, "N128–H129": 1.03, "O105–H102": 1.01, "Al112–H113": 1.71}}, {"state": "the saddle", "is": "a saddle", "energy_eV": -0.26, "lengths_Å": {"Al112–N128": 1.96, "H129–O105": 1.62, "H102–H113": 0.91, "N128–H129": 1.06, "O105–H102": 1.35, "Al112–H113": 1.9}, "angles_deg": {"H129–N128–Al112": 104, "H113–Al112–N128": 88, "N128–H129–O105": 160, "H102–O105–H129": 76, "O105–H102–H113": 174, "Al112–H113–H102": 111}, "imaginary_wavenumber_per_cm": 500, "bonded_neighbours_Å": {"H102": "H113 0.91", "O105": "Si81 1.59", "Al112": "H114 1.59, H113 1.90, O98 1.73, N128 1.96, N116 2.11", "H113": "H102 0.91, Al112 1.90", "N128": "H130 1.02, H131 1.02, H129 1.06, Al112 1.96", "H129": "N128 1.06"}, "bader_charges_e": {"H102": 0.38, "O105": -1.47, "Al112": 2.38, "H113": -0.49, "N128": -1.49, "H129": 0.57}, "gap_eV": {"r²SCAN+rVV10": 5.0, "HSE06-D3(BJ)": 5.62}, "dipole_e_Å": 0.75}, {"state": "the path's end", "is": "a minimum", "energy_eV": -1.06, "lengths_Å": {"Al112–N128": 1.81, "H129–O105": 1.0, "H102–H113": 0.75, "N128–H129": 1.75, "O105–H102": 2.97, "Al112–H113": 4.62}, "stiff_vibrations_per_cm": [1567, 1862, 2966, 3482, 3575, 4336], "bonded_neighbours_Å": {"H102": "H113 0.75", "O105": "H129 1.00, Si81 1.60", "Al112": "H114 1.60, O98 1.72, N128 1.81, N116 2.01", "H113": "H102 0.75", "N128": "H130 1.01, H131 1.02, Al112 1.81", "H129": "O105 1.00"}, "bader_charges_e": {"H102": 0.01, "O105": -1.52, "Al112": 2.38, "H113": -0.01, "N128": -1.61, "H129": 0.67}, "gap_eV": {"r²SCAN+rVV10": 5.38, "HSE06-D3(BJ)": 6.15}, "dipole_e_Å": 0.68}, {"state": "the surface after the step", "is": "a minimum", "lengths_Å": {"Al112–N128": 1.81, "H129–O105": 1.0, "N128–H129": 1.76}, "stiff_vibrations_per_cm": [1567, 1860, 2996, 3483, 3577], "bonded_neighbours_Å": {"O105": "H129 1.00, Si81 1.60", "Al112": "H114 1.60, O98 1.72, N128 1.81, N116 2.01", "N128": "H130 1.01, H131 1.02, Al112 1.81", "H129": "O105 1.00"}, "bader_charges_e": {"O105": -1.52, "Al112": 2.38, "N128": -1.61, "H129": 0.68}, "gap_eV": {"r²SCAN+rVV10": 5.34, "HSE06-D3(BJ)": 6.12}, "band_edges_from_the_vacuum_eV": {"r²SCAN+rVV10": {"highest_filled": -6.12, "lowest_empty": -0.78}, "HSE06-D3(BJ)": {"highest_filled": -6.84, "lowest_empty": -0.72}}, "dipole_e_Å": 0.69}, {"state": "the leaving gas", "is": "a molecule of H₂", "lengths_Å": {"H102–H113": 0.74}, "stiff_vibrations_per_cm": [4380], "bonded_neighbours_Å": {"H102": "H113 0.74", "H113": "H102 0.74"}, "bader_charges_e": {"H102": 0.02, "H113": -0.02}, "homo_lumo_gap_eV": {"r²SCAN+rVV10": 10.86, "HSE06-D3(BJ)": 11.46}}]}, "structures": {"about": "Positions in Å of the reacting groups and the atoms that hold them, with the vacuum along +z. The slab is periodic in its plane, so two bonded atoms may be printed a cell apart. The minima and saddles are r²SCAN+rVV10's.", "the path's start": "Si81 5.11 12.32 12.82; O98 1.04 11.18 13.86; H102 3.98 12.19 14.70; O105 4.80 11.74 14.30; Al112 1.60 11.34 15.50; H113 2.72 12.59 15.18; H114 1.03 12.01 16.84; N116 0.07 9.76 16.08; N128 3.03 9.93 15.62; H129 3.86 10.29 15.13; H130 3.33 9.66 16.56; H131 2.78 9.07 15.13", "the saddle": "Si81 5.09 12.28 12.88; O98 1.17 11.20 13.85; H102 3.66 12.28 14.81; O105 4.77 11.70 14.32; Al112 1.68 11.15 15.50; H113 2.88 12.59 15.18; H114 1.28 12.03 16.77; N116 0.22 9.74 16.07; N128 3.23 9.96 15.59; H129 4.00 10.49 15.07; H130 3.59 9.74 16.51; H131 3.16 9.08 15.08", "the path's end": "Si81 5.11 12.24 12.85; O98 1.19 11.29 13.72; H102 4.34 14.39 15.16; O105 5.06 11.63 14.33; Al112 1.63 11.16 15.37; H113 4.09 15.04 14.90; H114 1.64 12.55 16.16; N116 0.00 10.23 16.10; N128 3.12 10.14 15.58; H129 4.31 11.10 14.71; H130 3.60 10.05 16.46; H131 3.27 9.28 15.05"}, "notes_on_the_results": {"doubts": ["One of the potential's lowest adsorbed complexes reacted as DFT relaxed it, by this step or another, so there may be a way with no barrier, or a deeper well before the saddle."]}, "run_times": ["search for the lowest product with the learned potential PET-MAD and D3(BJ), 2 runs (129 to 131 atoms): 533 to 675 s each on 16 vCPUs (AMD EPYC).", "first guesses at the step's saddles with the learned potential PET-MAD and D3(BJ), 2 runs (129 to 131 atoms): 484 to 741 s each on 16 vCPUs (AMD EPYC).", "relaxations with a learned potential, and not DFT, 3 runs (127 to 131 atoms): 36 to 48 s each on one shared H100.", "checks of the proposed structures with the learned potential PET-MAD and D3(BJ), 3 runs (129 to 131 atoms): 46 to 2,140 s each on 8 vCPUs (AMD EPYC).", "r²SCAN+rVV10 relaxation in VASP, with the learned potential PET-MAD choosing the steps (112 atoms): 765 s on 16 vCPUs (AMD EPYC).", "r²SCAN+rVV10 single point in VASP, after a rough start in RPBE, 18 runs (112 to 131 atoms): 255 to 460 s each on 32 vCPUs (AMD EPYC, Intel Xeon).", "r²SCAN+rVV10 relaxation of a molecule in VASP, with the learned potential PET-MAD choosing the steps, 3 runs (2 to 17 atoms): 59 to 1,296 s each on 8 vCPUs (AMD EPYC).", "r²SCAN+rVV10 single point of a molecule in VASP, after a rough start in RPBE, 3 runs (2 to 17 atoms): 120 to 135 s each on 8 vCPUs (AMD EPYC).", "r²SCAN+rVV10 relaxation in VASP, with the learned potential PET-MAD choosing the steps, 14 runs (127 to 131 atoms): 297 to 884 s each on 32 vCPUs (AMD EPYC, Intel Xeon).", "search for the step's paths with the learned potential PET-MAD and D3(BJ) (131 atoms): 7,485 s on 16 vCPUs (AMD EPYC).", "searches for saddles and their ends with a learned potential, and not DFT, 3 runs (131 atoms): 20 to 327 s each on one shared H100.", "turning groups about their bonds, with no energies: 3 s on 4 vCPUs (AMD EPYC).", "r²SCAN+rVV10 search for saddles and their ends in VASP, with the learned potential PET-MAD choosing the steps (131 atoms): 9,747 s on 32 vCPUs (Intel Xeon).", "rev-vdW-DF2 single point of a molecule in VASP, after a rough start in RPBE, 2 runs (2 to 4 atoms): 33 to 34 s each on 8 vCPUs (AMD EPYC, Intel Xeon).", "RPBE single point of a molecule in VASP, after a rough start in RPBE, 2 runs (2 to 4 atoms): 15 to 21 s each on 8 vCPUs (AMD EPYC, Intel Xeon).", "HSE06-D3(BJ) single point of a molecule in VASP, after a rough start in RPBE, 2 runs (2 to 4 atoms): 25 to 26 s each on 8 vCPUs (AMD EPYC, Intel Xeon).", "rev-vdW-DF2 single point in VASP, after a rough start in RPBE, 5 runs (127 to 131 atoms): 168 to 223 s each on 16 vCPUs (AMD EPYC).", "RPBE single point in VASP, after a rough start in RPBE, 5 runs (127 to 131 atoms): 151 to 192 s each on 16 vCPUs (AMD EPYC, Intel Xeon).", "HSE06-D3(BJ) single point in VASP, after a rough start in RPBE, 5 runs (127 to 131 atoms): 330 to 621 s each on 32 vCPUs (AMD EPYC, Intel Xeon).", "r²SCAN+rVV10 force constants by finite differences in VASP, 5 runs (127 to 131 atoms): 4,579 to 5,879 s each on 32 vCPUs (AMD EPYC, Intel Xeon).", "r²SCAN+rVV10 force constants by finite differences in VASP, 2 runs (2 to 4 atoms): 229 to 578 s each on 8 vCPUs (Intel Xeon)."]}